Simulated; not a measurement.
{"formula": "C9H12OS5", "space_group": "P-1", "property": "band gap", "method": {"name": "HSE06, without phonons or spin–orbit coupling, but for the values that name the coupling", "program": "dft", "known_error": ""}, "notes": ["Coordinates of k are in the reciprocal axes of the conventional cell."], "structure": {"cell": {"a": 8.248, "b": 8.619, "c": 9.791, "alpha": 98.38, "beta": 106.61, "gamma": 113.12}, "sites": [["C", "2i", 0.017, 0.3284, 0.1303], ["C", "2i", 0.1125, 0.9875, 0.3073], ["C", "2i", 0.1806, 0.7677, 0.871], ["C", "2i", 0.2136, 0.8801, 0.3457], ["C", "2i", 0.2248, 0.3266, 0.8599], ["C", "2i", 0.2218, 0.3064, 0.0103], ["C", "2i", 0.3308, 0.6878, 0.4917], ["C", "2i", 0.341, 0.8608, 0.2925], ["C", "2i", 0.4072, 0.9381, 0.1802], ["H", "2i", 0.051, 0.4645, 0.1274], ["H", "2i", 0.1194, 0.335, 0.2349], ["H", "2i", 0.1229, 0.0235, 0.2069], ["H", "2i", 0.1487, 0.4007, 0.8211], ["H", "2i", 0.1731, 0.1082, 0.3992], ["H", "2i", 0.188, 0.7006, 0.7707], ["H", "2i", 0.2133, 0.9032, 0.8696], ["H", "2i", 0.2853, 0.2212, 0.0447], ["H", "2i", 0.3074, 0.4374, 0.092], ["H", "2i", 0.3349, 1.0133, 0.1387], ["H", "2i", 0.3719, 0.4018, 0.8703], ["H", "2i", 0.4403, 0.9725, 0.7689], ["O", "2i", 0.0318, 0.2359, 0.006], ["S", "2i", 0.1358, 0.1246, 0.7143], ["S", "2i", 0.1671, 0.7692, 0.4763], ["S", "2i", 0.3747, 0.7737, 0.0204], ["S", "2i", 0.3699, 0.5762, 0.6104], ["S", "2i", 0.4442, 0.7354, 0.3683]], "relaxed_in": "r²SCAN+rVV10", "starting_structure": "a measured one from the Crystallography Open Database"}, "values": {"band_gap_eV": 2.96, "gap_type": "direct", "valence_top_at": "zone-boundary point k = (0.5, −0.5, 0)", "conduction_bottom_at": "zone-boundary point k = (0.5, −0.5, 0)", "least_direct_gap_eV": 2.96, "band_gap_with_spin_orbit_eV": 2.96}, "ground_state": {"method": "r²SCAN+rVV10", "program": "dft", "energy_above_hull_meV_per_atom": 168, "band_gap_eV": 2.25, "magnetic_order": "none"}, "notes_on_the_results": {"notes": ["Spin–orbit coupling doesn't change the gap in r²SCAN on this structure, and so is taken not to change HSE06's.", "The remaining notes are on the crystal's structure and ground state.", "Its volume ends 6% smaller than in the measured structure from which it began. The calculation leaves out thermal and zero-point expansion."]}, "run_times": {"this_property": ["HSE06 single point with band energies (54 atoms, 3×3×3 k-mesh, bands at 7 k-points): 30 s on 32 vCPUs (AMD EPYC).", "r²SCAN single point, 2 runs (54 atoms): 9 s (3×3×3 k-mesh) and 14 s (72 k-points) on 16 vCPUs (AMD EPYC).", "r²SCAN single point with band energies, 3 runs (54 atoms, 3×3×3 k-mesh): from 9 s (bands at 15 k-points) to 44 s (bands at 44 k-points) on 16 vCPUs, summing to 80 s.", "r²SCAN+SOC single point with band energies (54 atoms, 3×3×3 k-mesh, with a search for the band edges over many further k-points): 28 s on 16 vCPUs (AMD EPYC).", "Together these used 51 vCPU-minutes.", "Of these, the runs added for a study of the band edges with spin–orbit coupling (methods run: r²SCAN, r²SCAN+SOC) used 35 vCPU-minutes.", "A calculation may also rest on runs that weren't added for it."]}}